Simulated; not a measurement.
{"formula": "UI3Cl", "space_group": "C2/m", "property": "magnetic ordering temperature, exchange couplings and magnons", "method": {"name": "r²SCAN+rVV10 fit to collinear orders' energies, with a classical Monte Carlo", "program": "The DFT code and UppASD 6.0.2", "known_error": "Our tests had too few crystals with such spins to give its error."}, "notes": ["These values belong to the calculated collinear order, which may well not be the real one, and another order would have others.", "The couplings are from the energies of collinear orders, with the relaxed crystal held. 16 runs were made, in cells of up to 20 atoms. The k-meshes have 24 to 48 points.", "The Curie–Weiss temperature is much rougher than an ordering temperature, and can have the wrong sign where couplings compete.", "With the same couplings, quantum spins S would have mean-field and Curie–Weiss temperatures (S + 1)/S times as large as these classical ones.", "The remaining notes are on the crystal's structure and ground state.", "A partly filled 5f shell has several states in r²SCAN, and a calculation can end in one that is up to 0.1 eV per atom above the lowest, with another gap and another ranking of the magnetic orders.", "The ground state's moments on uranium are the spins alone, without the orbital moments that spin–orbit coupling brings. The real moments on uranium, and their order, may be quite different, or they may vanish.", "r²SCAN puts the filled 5f levels of uranium too high and the empty ones too low, so the real gap may be much wider than r²SCAN's, as it was by 1.5 to 2 eV in our tests of three dioxides.", "With spin–orbit coupling a gap in r²SCAN+rVV10 is usually too narrow, so it needn't be nearer the real one than the gap without.", "r²SCAN+rVV10 can choose the wrong magnetic order, or give one to a crystal that really has none."], "caution": "Some of these results are doubtful; see the notes after them.", "values": {"curie_temperature_K": null}, "structure": {"cell": {"a": 11.968, "b": 9.473, "c": 6.91, "beta": 101.8}, "sites": [["U", "4i", 0.1987, 0, 0.4331], ["I", "4i", 0.0751, 0, 0.7779], ["I", "8j", 0.1313, 0.3027, 0.2805], ["Cl", "4i", 0.3358, 0, 0.2067]], "relaxed_in": "r²SCAN+rVV10", "starting_structure": "a calculated one, made by putting other elements into a structure from the Materials Project or the Crystallography Open Database and relaxing it with the learned potential PET-OMat"}, "ground_state": {"method": "r²SCAN+rVV10", "program": "dft", "energy_above_hull_meV_per_atom": 10, "magnetic_order": "ferromagnetic", "kind_of_order_is_decided_in_this_method": false}, "notes_on_the_results": {"notes": ["Those differ slightly, which adds to the error of any difference between the runs, and can by itself fail a check.", "The fit is too poor for any of the figures below to be given as a value. Such a misfit comes from couplings of more than two spins, from orbitals that are filled differently in different orders, or from longer couplings than could be fitted.", "They are fitted to E = −Σ J e·e over pairs of unit vectors, so a positive J favours parallel spins. There are 7 couplings, out to 7.9 Å, which take in those of longer bonds. Of the couplings, 4 are too small to tell from none, and taken as none. The fit misses the energies by 0.42 meV per spin, where those energies span 4.5 meV per spin. The spins are U 2.0 μB, by the orders' net moments. Spin–orbit coupling is left out, and the functional describes the f moments of U badly, so what follows may be far from the truth.", "The chief couplings in meV, each with the first atom's number of such neighbours: U–U +0.65 (2 at 4.93 Å), +2.03 (1 at 5.03 Å), −0.95 (1 at 6.84 Å).", "All of one atom's couplings add up to: U +2.38 meV.", "Cooled in UppASD, the model ends in another collinear order, 0.95 meV per spin below this order. That gain is 44.3% of the cooled state's energy. In that state the U–U pairs at 6.84 Å that are parallel in this order have a mean cosine of −1.00.", "In a classical Monte Carlo (UppASD) the cooled state orders at 9.2 K, against 17 K in mean field. That state isn't the collinear order that was calculated. The Curie–Weiss temperature is +9.2 K for these classical spins.", "The remaining notes are on the crystal's structure and ground state.", "The magnetic order is undecided, since the lowest states are too close to rank with confidence.", "The magnetic order is in doubt, since the runs that ranked the orders may have filled the orbitals differently."]}, "run_times": {"this_property": ["r²SCAN+rVV10 single point, 13 runs (spin-polarised): from 15 s (20 atoms, 24 k-points) to 88 s (20 atoms, 32 k-points) on 16 vCPUs, summing to 8.1 min.", "r²SCAN+rVV10 single point, 3 runs (spin-polarised): from 3.1 min (10 atoms, 48 k-points) to 12 min (20 atoms, 30 k-points) on 16 vCPUs (Intel Xeon), summing to 23 min.", "UppASD, classical Heisenberg Monte Carlo temperature scan with the model's ground state (2 spins and 4 couplings per cell, supercells of some thousands of spins): 23 s on 16 vCPUs (AMD EPYC).", "Together these used 8.3 vCPU-hours."]}}